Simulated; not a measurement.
{"material": "amorphous Sn₃₈Ga₃₃Zn₂₉ oxide", "family": "amorphous oxide semiconductors", "design": {"base": "Ga", "second": "Sn", "second_percent": 38, "third": "Zn", "third_percent": 29, "fourth": null, "fourth_percent": 0}, "nominal_atomic_percent": {"Ga": 12.97, "O": 60.71, "Sn": 14.93, "Zn": 11.39}, "method": "One cell of this glass, which learned potentials quenched from the melt and DFT then relaxed. One cell's values scatter about the glass's. Springs kept the hot anions from pairing. So fast a quench leaves more disorder than a real glass has, and the composition may really crystallise or unmix. VASP then calculated the cells in r²SCAN+rVV10 at one k-point, without spin. A cell counts as relaxed if no force is over 0.15 eV/Å. A learned potential proposes how the ions follow a strain or a field, and directions in which it slides are pinned. That can leave one cell's modulus a fifth too high. The moduli are Voigt's averages, an upper bound. Neighbours are counted within 1.32 times the cation's usual distance to its three nearest anions, and their means are over the cations. The mean bond length averages each kind of bond's median. The formation energy is from the elements' crystals and molecules, whose runs had their own cutoff and k-meshes, with no correction. The electrons' responses are plain r²SCAN's. ε∞ is from our DFT code, by perturbation theory on a 3×3×3 mesh, with the cells as VASP had relaxed them. The ions' part of κ is VASP's, with Born charges from a finite field at one k-point. The spectrum is VASP's, of independent electrons on a 3×3×3 mesh, with the empty bands raised by HSE06's shift. Tauc's line is fitted where α is 30,000 to 200,000 per cm, and no gap is given where it ends well below the cells' lowest transitions. The index is at 633 nm, from our DFT code's ε∞, with that spectrum's dispersion.", "check_against_measurements": {"summary": "Against measurements on dense films and bulk glasses of oxides and oxynitrides, this method's mean error, and its root-mean-square error in a change, were: density 1% low and 5% (45 cases); Young's modulus 18% low and 21% (29 cases); index 1% high and 3% (34 cases); dielectric constant κ 3% low and 37% (76 cases); Tauc gap 13% low and 23% (31 cases, and 1 with no value). Over amorphous materials of all sorts, they were 1% high and 2% for 50 bond lengths, and 1% high and 13% for 53 coordination numbers. No formation energy or thermal conductivity was compared. Those cases had ε∞ from VASP's finite field at one k-point, so the index and κ with our DFT code's ε∞ haven't been compared with measurements.", "properties": {"density": {"bar": "met", "least_change_taken_as_resolved": "12%"}, "Young's modulus": {"bar": "missed, with an error in a change of 21% (23% among films), against a bar of 11% and 64% for predicting no change", "least_change_taken_as_resolved": "26%"}, "refractive index": {"bar": "missed, with an error in a change of 4.1% among films, against a bar of 3.5% and 19% for predicting no change", "least_change_taken_as_resolved": "7%"}, "dielectric constant κ": {"bar": "missed, with an error in a change of 37% (45% among films), against a bar of 15% and 90% for predicting no change", "least_change_taken_as_resolved": "57%"}, "mean bond length": {"bar": "missed, with an error in a change of 2.7% among films, against a bar of 2% and 22% for predicting no change", "least_change_taken_as_resolved": "4%"}, "mean coordination number": {"bar": "missed, with an error in a change of 13% (15% among films), against a bar of 10% and 69% for predicting no change", "least_change_taken_as_resolved": "17%"}}}, "atoms_in_the_cell": {"Ga": 12, "O": 59, "Sn": 15, "Zn": 11}, "density_g_per_cm3": 6.094, "youngs_modulus_gpa": 111.341, "mean_coordination": 5.158, "mean_bond_length_angstrom": 1.999, "formation_energy_ev_per_atom": -1.787, "static_dielectric_constant": 15.406, "refractive_index": 2.075, "bulk_modulus_gpa": 129.666, "shear_modulus_gpa": 41.028, "electronic_dielectric_constant": 4.124, "hse06_gap_between_levels_at_gamma_ev": 2.618, "failures": [], "structure_from_the_learned_potential": {"cubic_cell_side_angstrom": 10.531, "positions_angstrom": {"Ga": [[1.349, 6.07, 6.882], [3.082, 8.858, 6.417], [5.915, 4.758, 9.606], [10.472, 5.582, 3.823], [7.137, 0.253, 8.808], [1.894, 0.464, 8.656], [4.309, 5.966, 6.52], [4.523, 1.837, 9.942], [7.758, 2.367, 0.721], [1.524, 1.392, 1.081], [6.414, 8.467, 7.029], [9.585, 9.975, 0.132]], "O": [[2.775, 7.039, 6.087], [5.695, 1.801, 0.909], [1.718, 6.048, 0.606], [5.772, 1.573, 8.561], [9.727, 5.307, 2.112], [0.565, 1.283, 7.474], [3.177, 0.65, 0.237], [0.543, 0.817, 10.101], [4.756, 1.407, 5.793], [8.063, 1.943, 2.506], [1.909, 2.497, 4.698], [2.15, 10.006, 5.281], [8.139, 7.348, 7.403], [6.177, 9.208, 8.808], [1.005, 3.689, 9.486], [1.368, 3.157, 1.592], [3.457, 8.09, 0.213], [10.05, 3.783, 4.233], [8.474, 1.42, 8.109], [7.418, 6.986, 2.422], [10.524, 6.097, 5.676], [5.139, 5.157, 5.14], [5.505, 9.274, 1.543], [1.813, 5.51, 3.485], [3.933, 4.797, 2.082], [1.931, 0.402, 2.564], [4.124, 4.168, 7.138], [7.367, 10.157, 6.663], [0.304, 8.433, 10.466], [4.854, 9.096, 5.879], [5.257, 7.076, 7.585], [4.298, 10.28, 3.397], [8.114, 5.568, 5.041], [9.445, 2.998, 0.172], [9.256, 5.746, 10.051], [4.799, 7.203, 3.245], [1.587, 4.207, 6.818], [0.469, 7.102, 8.163], [4.012, 2.399, 3.179], [10.037, 9.103, 5.656], [9.324, 9.582, 8.666], [6.969, 3.998, 0.363], [9.64, 1.253, 5.193], [10.068, 7.5, 3.651], [7.063, 10.318, 3.713], [2.765, 6.008, 8.523], [8.334, 8.35, 0.252], [6.814, 4.333, 2.923], [6.649, 4.283, 7.984], [7.138, 2.762, 5.649], [6.945, 7.821, 5.062], [7.917, 0.556, 0.063], [9.608, 3.66, 7.279], [4.309, 3.746, 9.869], [9.783, 9.916, 2.056], [5.759, 6.396, 10.363], [2.469, 9.271, 8.208], [2.304, 8.329, 2.613], [3.051, 1.884, 8.56]], "Sn": [[8.992, 7.402, 5.516], [9.979, 2.481, 8.869], [3.453, 9.708, 1.631], [0.183, 4.679, 0.53], [9.389, 0.032, 6.837], [6.419, 5.983, 3.938], [5.617, 8.92, 3.955], [5.596, 2.864, 6.938], [9.253, 7.54, 9.125], [1.849, 7.511, 9.611], [2.554, 3.702, 3.139], [3.069, 6.572, 2.134], [0.276, 2.898, 5.834], [3.248, 1.002, 4.498], [2.741, 3.942, 8.537]], "Zn": [[6.611, 0.338, 1.837], [7.909, 5.375, 1.322], [6.668, 0.874, 5.279], [0.895, 9.086, 3.867], [9.121, 0.559, 3.399], [8.146, 3.32, 3.931], [8.03, 4.56, 6.689], [6.547, 7.822, 0.851], [9.211, 7.947, 2.011], [5.378, 3.398, 2.042], [4.903, 7.807, 9.347]]}}, "structure_relaxed_by_dft": {"cubic_cell_side_angstrom": 10.526, "positions_angstrom": {"Ga": [[1.346, 6.068, 6.885], [3.084, 8.854, 6.412], [5.903, 4.768, 9.59], [10.466, 5.58, 3.825], [7.134, 0.249, 8.802], [1.897, 0.45, 8.677], [4.299, 5.95, 6.506], [4.514, 1.833, 9.928], [7.749, 2.369, 0.716], [1.515, 1.389, 1.097], [6.411, 8.455, 7.019], [9.587, 9.978, 0.135]], "O": [[2.769, 7.034, 6.068], [5.687, 1.788, 0.896], [1.701, 6.051, 0.609], [5.772, 1.571, 8.547], [9.71, 5.288, 2.117], [0.572, 1.274, 7.47], [3.157, 0.637, 0.235], [0.532, 0.821, 10.101], [4.764, 1.406, 5.79], [8.041, 1.94, 2.506], [1.918, 2.501, 4.704], [2.147, 10.013, 5.289], [8.135, 7.34, 7.394], [6.179, 9.191, 8.81], [1.007, 3.688, 9.482], [1.372, 3.162, 1.599], [3.451, 8.08, 0.222], [10.055, 3.772, 4.235], [8.474, 1.422, 8.106], [7.402, 6.997, 2.422], [10.504, 6.089, 5.686], [5.127, 5.127, 5.122], [5.496, 9.266, 1.549], [1.818, 5.513, 3.49], [3.931, 4.798, 2.069], [1.924, 0.394, 2.583], [4.128, 4.156, 7.141], [7.371, 10.147, 6.659], [0.321, 8.456, 10.465], [4.859, 9.094, 5.873], [5.251, 7.06, 7.577], [4.297, 10.273, 3.403], [8.11, 5.561, 5.021], [9.445, 2.998, 0.178], [9.252, 5.747, 10.045], [4.782, 7.191, 3.264], [1.595, 4.199, 6.811], [0.461, 7.109, 8.165], [4.015, 2.391, 3.168], [10.043, 9.097, 5.659], [9.313, 9.578, 8.657], [6.969, 4.001, 0.345], [9.639, 1.252, 5.193], [10.063, 7.499, 3.65], [7.072, 10.295, 3.709], [2.756, 6.007, 8.519], [8.338, 8.349, 0.256], [6.81, 4.335, 2.903], [6.656, 4.287, 7.971], [7.153, 2.751, 5.636], [6.944, 7.813, 5.062], [7.917, 0.551, 0.069], [9.611, 3.661, 7.284], [4.299, 3.75, 9.874], [9.793, 9.922, 2.07], [5.755, 6.409, 10.353], [2.481, 9.254, 8.217], [2.304, 8.325, 2.622], [3.044, 1.882, 8.557]], "Sn": [[8.985, 7.404, 5.505], [9.978, 2.475, 8.868], [3.45, 9.704, 1.638], [0.176, 4.675, 0.532], [9.391, 0.033, 6.834], [6.409, 5.973, 3.932], [5.62, 8.908, 3.945], [5.611, 2.866, 6.925], [9.242, 7.541, 9.119], [1.843, 7.508, 9.612], [2.563, 3.704, 3.144], [3.064, 6.571, 2.128], [0.283, 2.89, 5.837], [3.255, 1.007, 4.504], [2.74, 3.94, 8.536]], "Zn": [[6.615, 0.336, 1.84], [7.898, 5.385, 1.313], [6.675, 0.868, 5.271], [0.89, 9.1, 3.866], [9.11, 0.571, 3.404], [8.145, 3.332, 3.927], [8.045, 4.582, 6.689], [6.542, 7.834, 0.831], [9.178, 7.974, 2.034], [5.376, 3.396, 2.018], [4.879, 7.811, 9.328]]}}, "run_times": ["r²SCAN response to a field in our DFT code, 4 runs (97 to 104 atoms): 27 to 31 s each on one H100."]}